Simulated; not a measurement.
{"formula": "MgPd4PtSb", "space_group": "P4/mmm", "property": "electric field gradients and quadrupole couplings", "method": {"name": "r²SCAN", "program": "our DFT code", "known_error": "These runs use's own PAW data, which differ from the ground state's."}, "notes": ["The gradients are for atoms at rest. Vzz is the tensor's principal value of largest size. A coupling is the size of eQVzz/h, for the isotope's tabulated quadrupole moment Q (Stone, IAEA, INDC(NDS)-0833, 2021).", "Spin–orbit coupling is left out, which can move the gradients at and beside Pt and Sb. In our tests it moved some heavy elements' by next to nothing, and Bi's in Bi₂Se₃ by over half.", "We haven't compared a gradient at Pt with measurement, so the known error doesn't cover it."], "caution": "Some of these results are doubtful; see the notes after them.", "structure": {"cell": {"a": 4.004, "c": 7.364}, "sites": [["Mg", "1a", 0, 0, 0], ["Pd", "4i", 0, 0.5, 0.2649], ["Pt", "1c", 0.5, 0.5, 0], ["Sb", "1d", 0.5, 0.5, 0.5]], "relaxed_in": "r²SCAN", "starting_structure": "a calculated one from the Open Quantum Materials Database"}, "values": {"sites": {"Mg": {"Vzz_1e21_V_per_m2": 0.17, "asymmetry": 0.0, "isotope": "25Mg", "quadrupole_coupling_size_MHz": 0.803, "highest_NQR_line_MHz": 0.241}, "Pd": {"Vzz_1e21_V_per_m2": 4.19, "asymmetry": 0.35, "isotope": "105Pd", "quadrupole_coupling_size_MHz": 66.9, "highest_NQR_line_MHz": 19.6}, "Pt": {"Vzz_1e21_V_per_m2": -13.0, "asymmetry": 0.0, "Vzz_axis": "along c"}, "Sb": {"Vzz_1e21_V_per_m2": -3.19, "asymmetry": 0.0, "isotope": "121Sb", "quadrupole_coupling_size_MHz": 41.9, "highest_NQR_line_MHz": 12.6}}}, "ground_state": {"method": "r²SCAN", "program": "our DFT code", "energy_above_hull_meV_per_atom": 12, "magnetic_order": "none"}, "notes_on_the_results": {"notes": ["By Löwdin's projections in our DFT code, Pt's d orbitals hold 9.29 electrons, and dxy + dx²−y² − (dxz + dyz)/2 − dz² is 0.00, with z along the axis of Vzz. These counts move charge from anions to cations, so they compare only between sites with like neighbours, and to about 0.03 electron. A positive imbalance makes Vzz more positive, but uneven p orbitals, which aren't counted, often outweigh it.", "The gradient at Pd and Pt is what is left of large parts that cancel. In our repeats of gradients over 0.3 × 10²¹ V/m² that passed our other checks, our DFT code's and VASP's sizes differed by over a quarter at 3 of 36 sites of Pd.", "At Mg, Pd and Sb, a coarser mesh of k-points may change the gradient by up to a quarter, or by 0.04 × 10²¹ V/m² where it is small."]}, "run_times": {"this_property": ["Our DFT code, r²SCAN single point with electric field gradients (7 atoms, 3,200 k-points): 48 s on 4 vCPUs (Intel Xeon).", "Our DFT code, r²SCAN single point with electric field gradients on a coarser k-mesh as a check (7 atoms, 1,452 k-points): 52 s on 4 vCPUs (Intel Xeon).", "Our DFT code, r²SCAN single point (7 atoms, 720 k-points): 24 s on 4 vCPUs (AMD EPYC).", "Together these used 8.3 vCPU-minutes."]}}